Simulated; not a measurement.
{"formula": "Ba2CaSn6", "space_group": "P-3m1", "property": "orbital make-up of the electronic states", "method": {"name": "r²SCAN, with Löwdin's projections of the states", "program": "our DFT code", "known_error": "In our tests on 61 crystals, our DFT code and VASP agreed within 0.05 eV on a centre and 1 point on a share nine times in ten, but another choice of orbitals often changes a share by 10 to 60% of itself, and typically moves a centre by 0.1 eV, or by 0.3 for an early metal's d and 0.7 for a metal's p."}, "notes": ["Our DFT code projects the states on free atoms' orbitals, made orthogonal by Löwdin's method, and our own script averages over energy, so counts and shares are approximate.", "A shell's centre is the mean energy of the middle 80% of its filled states, over all its element's atoms, and its marks are the means around their 10% and 90% points. Its count includes its share of the bonds, so a formally empty shell has one too.", "Energies are from the Fermi level, and states are counted down to −17 eV. A shell may have gaps between its marks, so its centre is a mean and needn't be a level. Weight in a distant band can pull a mark far out, and the centre too.", "Densities of states are of both spins, and are converged to about 5%, except beside narrow peaks and in dips. Those at the Fermi level are averaged over about 0.1 eV, so beside a steep edge they take in its tail.", "The rest of the states lies in shells that aren't named, such as most elements' outer s, or in no orbital, as between the atoms. Most metals' empty p shells aren't projected on, so their neighbours' counts and shares take in part of that weight.", "The empty d shells of Ba and Ca are projected on for the shares, and not for the counts.", "The d shells of Ba and Ca are wide enough to take in part of the neighbours' states, so their weight at the Fermi level can be too high.", "These states are calculated without spin–orbit coupling, which would split Ba 5p and Sn 5p."], "values": {"filled_shells": {"Ba 5p": {"electrons_per_atom": 6.0, "centre_eV": -14.36, "lower_mark_eV": -14.5, "upper_mark_eV": -14.2}, "Sn 5s": {"electrons_per_atom": 1.6, "centre_eV": -7.29, "lower_mark_eV": -9.7, "upper_mark_eV": -3.6}, "Sn 5p": {"electrons_per_atom": 3.0, "centre_eV": -2.66, "lower_mark_eV": -7.2, "upper_mark_eV": -0.7}}, "states_at_the_fermi_level_per_eV_per_atom": 0.51, "mean_states_per_eV_per_atom_in_ranges_from_the_fermi_level": {"−1.5 to 0 eV": 0.38, "−0.3 to 0 eV": 0.43, "0 to 0.3 eV": 0.66, "0 to 1.5 eV": 0.69}, "shares_at_the_fermi_level_percent": {"Sn 5p": 63, "Ba 5d": 17, "Sn 5s": 7, "Ca 3d": 6, "the rest": 6}, "states_at_the_fermi_level_per_eV_per_atom_of_its_element": {"Ba 5d": 0.4, "Ca 3d": 0.28, "Sn 5s": 0.055, "Sn 5p": 0.48}}, "structure": {"cell": {"a": 7.176, "c": 6.512}, "sites": [["Ba", "2d", "1/3", "2/3", 0.1613], ["Ca", "1a", 0, 0, 0], ["Sn", "6i", 0.1866, 0.8134, 0.6503]], "relaxed_in": "r²SCAN", "starting_structure": "a calculated one from the Alexandria database"}, "ground_state": {"method": "r²SCAN", "program": "our DFT code", "energy_above_hull_meV_per_atom": 106, "magnetic_order": "none"}, "notes_on_the_results": {"notes": ["Within 1.5 eV of the Fermi level the density of states, per eV and atom and averaged over about 0.1 eV, is highest (0.91) at +1.00 eV. It stays above half of that from −0.13 to +1.48 eV. Within 1.5 eV of the Fermi level it is lowest (0.21) at −0.85 eV."]}, "run_times": {"this_property": ["Our DFT code, r²SCAN single point with density of states, 2 runs (9 atoms, 6×6×6 k-mesh, 1,210-point k-mesh for the density of states): 18 to 23 s each on 16 vCPUs (AMD EPYC).", "Of these, the runs added for the analysis of the shells (methods run: r²SCAN) used 6.1 vCPU-minutes.", "Of these, the runs added for the analysis of the Fermi level (methods run: r²SCAN) used 4.8 vCPU-minutes.", "A calculation may also rest on runs that weren't added for it."]}}